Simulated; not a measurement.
{"formula": "EuCo2Si2", "space_group": "I4/mmm", "property": "plasma frequency and Fermi velocity", "method": {"name": "r²SCAN", "program": "The DFT code and BoltzTraP2 26.3.1", "known_error": "In our tests on 28 metals, its plasma frequencies missed the measured ones by 13% in the median and were mostly too high, most of all in the magnets Fe and FeSn, at 1.7 and 2.6 times the measured."}, "notes": ["BoltzTraP2 interpolated the bands from 264 irreducible k-points. The sums over the Fermi surface are at 300 K, without spin–orbit coupling. The plasma frequency is Drude's, unscreened. All electrons are taken to have one mean free path λ, which isn't calculated. Correlations that make electrons heavier are left out.", "These are the figures of the magnetic order that is given, and can change much with that order.", "The remaining notes are on the crystal's structure and ground state.", "r²SCAN puts Eu's filled 4f levels too high, which narrows the gap of a compound of divalent Eu or closes it, and its volume can be 5% too small. It also binds trivalent Eu too weakly, by about 0.6 eV for each Eu atom beyond its usual error, in our test against measurement.", "r²SCAN can choose the wrong magnetic order in a metal."], "caution": "The crystal's structure or ground state is in some doubt; see the notes after the results.", "structure": {"cell": {"a": 3.89, "c": 10.087}, "sites": [["Eu", "2a", 0, 0, 0], ["Co", "4d", 0, 0.5, 0.25], ["Si", "4e", 0, 0, 0.3636]], "relaxed_in": "r²SCAN", "starting_structure": "a calculated one from the Materials Project"}, "values": {"plasma_frequency_eV": 3.55, "rms_fermi_velocity_1e5_m_per_s": 3.38, "resistivity_times_mean_free_path_1e-16_ohm_m2": 14.6, "lowest_plasma_frequency_eV": 3.05, "highest_plasma_frequency_eV": 4.39, "resistivity_times_mean_free_path_along_best_axis_1e-16_ohm_m2": 10.4, "resistivity_times_mean_free_path_along_worst_axis_1e-16_ohm_m2": 18.4, "spin_polarisation_of_current_percent": -15}, "ground_state": {"method": "r²SCAN", "program": "dft", "energy_above_hull_meV_per_atom": 0, "magnetic_order": "ferromagnetic", "kind_of_order_is_decided_in_this_method": false}, "notes_on_the_results": {"notes": ["The plasma frequency is 3.05 eV in the ab plane and 4.39 along c, with a root mean square of 3.55.", "The resistivity times λ is 18.4 × 10⁻¹⁶ Ω m² in the ab plane and 10.4 along c, with a harmonic mean of 14.6.", "The mean plasma frequency is 2.32 eV for the majority spin and 2.69 eV for the minority spin, which add in squares. In these sums the two spins have 0.47 and 0.18 states per eV and atom, with root-mean-square velocities of 2.58 and 4.89 × 10⁵ m/s. With one relaxation time, the current's spin polarisation is 15%, in favour of the minority spin.", "The remaining notes are on the crystal's structure and ground state.", "The magnetic order is undecided, since the lowest states are too close to rank with confidence."]}, "run_times": {"this_property": ["r²SCAN single point with band energies (5 atoms, 1,200 k-points, bands at 100 k-points, spin-polarised): 12 s on 4 vCPUs (AMD EPYC).", "r²SCAN single point with band energies, 2 runs (5 atoms, 1,200 k-points, spin-polarised): 7 s (bands at 264 k-points) and 10 s (bands at 320 k-points) on 16 vCPUs (AMD EPYC).", "BoltzTraP2, band interpolation and Boltzmann transport, 2 runs (5 atoms, 16 bands): 14 s (100 irreducible k-points) and 14 s (264 irreducible k-points) on 4 vCPUs (Intel Xeon).", "Together these used 7.2 vCPU-minutes."]}}